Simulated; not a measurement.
{"formula": "Y5RhZn4", "space_group": "P4/mmm", "property": "Bader charges", "method": {"name": "r²SCAN, with Bader's analysis of the density", "program": "our DFT code", "known_error": "In our tests on over 100 crystals, our DFT code's and VASP's mean charges of an element differed by 0.01 e in the median, and by about 0.3 e at most, in perchlorates, where our DFT code's match a calculation with all the electrons."}, "notes": ["Sites are numbered by element in the order of the structure's list, and are given only where an element's atoms differ by 0.05 e or more.", "A Bader charge is not an oxidation state: in a salt it's usually smaller, and in an alloy it also counts how the atoms share the space.", "Our own script averages the atoms' charges, and gives any maximum of the density on a bond between two like atoms of a non-metal or metalloid to those atoms.", "Electrons between the atoms, as in an electride, count as an atom's unless the density has a maximum there."], "values": {"mean_charges_e": {"Y": 1.51, "Rh": -1.88, "Zn": -1.42}, "charges_of_unlike_sites_e": {"Y1": 1.48, "Y2": 1.48, "Y3": 1.56, "Zn1": -1.47, "Zn2": -1.37}, "mean_basin_volumes_Å3": {"Y": 16.9, "Rh": 28.1, "Zn": 27.0}}, "structure": {"cell": {"a": 3.533, "c": 17.681}, "sites": [["Y", "1a", 0, 0, 0], ["Y", "2g", 0, 0, 0.2032], ["Y", "2g", 0, 0, 0.4073], ["Rh", "1d", 0.5, 0.5, 0.5], ["Zn", "2h", 0.5, 0.5, 0.1019], ["Zn", "2h", 0.5, 0.5, 0.3031]], "relaxed_in": "r²SCAN", "starting_structure": "a calculated one from the Alexandria database"}, "ground_state": {"method": "r²SCAN", "program": "our DFT code", "energy_above_hull_meV_per_atom": 11, "magnetic_order": "none"}, "run_times": {"this_property": ["Our DFT code, r²SCAN single point with Bader charges (10 atoms, 392 k-points): 29 s on 4 vCPUs (AMD EPYC)."]}}